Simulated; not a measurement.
{"formula": "(H3O)4(SO4)2·9H2O", "space_group": "Cm", "property": "effective masses", "method": {"name": "r²SCAN+rVV10 without spin–orbit coupling or phonons, as the bare bands' conductivity masses, averaged over each edge's carriers at 300 K", "program": "The DFT code and BoltzTraP2 26.3.1"}, "notes": ["A carrier's mass is the harmonic mean over directions.", "The distance to the next band is the least at one k-point, among the states within 0.1 eV of the edge.", "A density-of-states mass gives the effective density of states at 300 K, and can lie under the conductivity mass where a band isn't parabolic.", "Values are capped at 50 mₑ. A heavier mass is only rough, and the interpolation's noise can make it far too light.", "Coordinates of k are in the reciprocal axes of the conventional cell.", "The remaining notes are on the crystal's structure and ground state.", "In a crystal of molecules, the gap in r²SCAN+rVV10 was typically 35 to 45% narrower than by G₀W₀ in our tests."], "caution": "Some of these results are doubtful; see the notes after them.", "structure": {"cell": {"a": 6.131, "b": 26.41, "c": 5.792, "beta": 111.07}, "sites": [["H", "2a", 0, 0, 0], ["H", "2a", 0.2346, 0, 0.7308], ["H", "4b", 0.0007, 0.2319, 0.2447], ["H", "4b", 0.0321, 0.0963, 0.2642], ["H", "4b", 0.0257, 0.2029, 0.526], ["H", "4b", 0.0733, 0.3951, 0.828], ["H", "4b", 0.0732, 0.4226, 0.5826], ["H", "4b", 0.0986, 0.0335, 0.475], ["H", "4b", 0.2273, 0.3277, 0.5771], ["H", "4b", 0.2473, 0.4672, 0.8917], ["H", "4b", 0.2372, 0.1955, 0.4132], ["H", "4b", 0.3202, 0.4194, 0.3417], ["H", "4b", 0.3557, 0.0299, 0.104], ["H", "4b", 0.3677, 0.2745, 0.8912], ["H", "4b", 0.4209, 0.2186, -0.0081], ["H", "4b", 0.4623, 0.347, 0.7852], ["S", "4b", 0.393, 0.1287, 0.1652], ["O", "2a", 0.1924, 0, 0.546], ["O", "2a", 0.2664, 0, 0.0164], ["O", "2a", 0.8309, 0, 0.9845], ["O", "4b", 0.0148, 0.4207, 0.2551], ["O", "4b", 0.1411, 0.4228, 0.7628], ["O", "4b", 0.116, 0.2194, 0.429], ["O", "4b", 0.1398, 0.1191, 0.051], ["O", "4b", 0.3599, 0.2512, 0.0219], ["O", "4b", 0.3869, 0.3178, 0.6826], ["O", "4b", 0.4416, 0.1623, 0.3841], ["O", "4b", 0.4846, 0.1517, -0.0135], ["O", "4b", 0.4913, 0.4182, 0.4]], "relaxed_in": "r²SCAN+rVV10", "starting_structure": "a calculated one from the Materials Project"}, "values": {"electron_mass_mₑ": 0.55, "electron_masses_by_direction_mₑ": {"at 11° from [10−1]": 0.54, "at 15° from [101]": 0.55, "along b": 0.57}, "electron_density_of_states_mass_mₑ": 0.54, "effective_density_of_conduction_states_at_300_K_per_cm3": 1e+19, "conduction_bottom_at": "Γ", "distance_to_the_next_conduction_band_eV": 0.8, "hole_mass_mₑ": 23, "hole_masses_by_direction_mₑ": {"at 10° from the normal to the ab plane": 9.7, "at 10° from a": 37, "along b": "over 50"}, "hole_density_of_states_mass_mₑ": 17, "effective_density_of_valence_states_at_300_K_per_cm3": 1.8e+21, "valence_top_at": "zone-boundary point k = (0, 1, 0)", "distance_to_the_next_valence_band_eV": 0.0}, "ground_state": {"method": "r²SCAN+rVV10", "program": "dft", "energy_above_hull_meV_per_atom": 0, "magnetic_order": "none"}, "notes_on_the_results": {"notes": ["The valence band comes within 0.02 eV of its top at Γ too.", "Holes, whose edge lies at the zone-boundary point k = (0, 1, 0): 9.73 mₑ at 10° from the normal to the ab plane, 37.4 at 10° from a and 660 along b, with a harmonic mean of 22.9. Their band comes within 0.02 eV of that edge at Γ, where the gap counts as direct. Their density-of-states mass, with all bands and valleys, is 17.1 mₑ. At the edge's own wavevector, the next band lies 0.01 eV lower. Among the states within 0.1 eV of the edge, that vertical distance falls to zero.", "The remaining notes are on the crystal's structure and ground state.", "Learned potentials relaxed some other structures of this formula and put them higher, and DFT didn't calculate them, so one may still be lower."], "on_the_method": {"known_error": "We have no test on crystals of molecules or on bands as narrow as its holes', whose masses depend strongly on the functional, and whose real carriers often hop as small polarons."}}, "run_times": {"this_property": ["r²SCAN+rVV10 single point with band energies, 5 runs (53 atoms, 32 k-points): from 42 s (bands at 48 k-points) to 2.5 min (bands at 320 k-points) on 16 vCPUs (Intel Xeon), summing to 7.4 min.", "BoltzTraP2, band interpolation and Boltzmann transport (53 atoms, 7 bands, 260 irreducible k-points): 5 s on 4 vCPUs (AMD EPYC).", "Together these used 2.0 vCPU-hours."]}}